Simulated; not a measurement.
{"formula": "SrMoSbO6", "space_group": "P-31c", "property": "relaxed structure and formation energy", "method": {"name": "r²SCAN+U (U = 2.7 eV on Mo)", "program": "dft", "known_error": "On oxides and halides with a U in our tests, it missed measured formation enthalpies by 0.03 eV per atom and volumes by 1% on average. Its competing phases and elements may have used any of our builds. Put on one zero, their energies agreed within 0.13 meV per atom in nine of ten, but about one magnetic run in fifty ended in another state."}, "notes": ["A learned potential took the relaxation's first steps, and DFT finished it. No distortion of lower symmetry was looked for, except any that an order of spins or orbitals brings, so the crystal may be unstable against one.", "The values with spin–orbit coupling rest on a further run, with no atom moved and the spins started along c. All the others leave it out.", "The hull is built from a list of measured and predicted phases of these elements, in the same method. Most of those were relaxed by a learned potential and then loosely by DFT, which in a few left the potential's cell as it was.", "The energies of the metals with a U, and of O₂, F₂ and Cl₂, each have a shift that is fitted to measured formation enthalpies.", "The formation energy is relative to fcc Sr (ferromagnetic in r²SCAN, unlike the real metal; the moments lower that metal by about 8 meV per Sr atom), Mo's fitted energy, rhombohedral Sb and O₂'s fitted energy.", "Our list of phases has no other structure of this formula, so none was compared.", "Its gap is called direct or indirect in the zone of the magnetic cell, which is twice as large as the crystal's primitive cell and folds its bands.", "The gap in r²SCAN+U may be too narrow, but a U on Mo or W can also open a gap in a crystal that is really a metal.", "r²SCAN+U can choose the wrong magnetic order, or give one to a crystal that really has none.", "A U can give moments to a compound with one d electron that really has none, as it does the metal SrVO₃, and VO₂, whose ions really pair."], "caution": "Some of these results are doubtful; see the notes after them.", "structure": {"cell": {"a": 5.324, "c": 10.585}, "sites": [["Sr", "2b", 0, 0, 0], ["Mo", "2c", "1/3", "2/3", 0.25], ["Sb", "2d", "2/3", "1/3", 0.25], ["O", "12i", 0.0013, 0.3878, 0.1464]], "relaxed_in": "r²SCAN+U (U = 2.7 eV on Mo)", "before_relaxation": {"source": "a calculated one from the Alexandria database", "space_group": "P-31c", "cell": {"a": 5.39, "c": 10.747}, "sites": [["Sr", "2b", 0, 0, 0], ["Mo", "2c", "1/3", "2/3", 0.25], ["Sb", "2d", "2/3", "1/3", 0.25], ["O", "12i", 0.0007, 0.3853, 0.1463]]}}, "values": {"formation_energy_eV_per_atom": -2.235, "energy_above_hull_meV_per_atom": 89, "band_gap_eV": 1.57, "gap_is_direct": false, "least_direct_gap_eV": 1.6, "density_g_per_cm3": 5.13, "volume_Å3_per_atom": 14.43, "magnetic_order": "antiferromagnetic", "kind_of_order_is_decided_in_this_method": true, "net_moment_μB_per_formula_unit": 0.0, "formation_energy_with_spin_orbit_eV_per_atom": -2.23, "band_gap_with_spin_orbit_eV": 1.56, "dimensions_of_bonding": 3, "is_polar": false, "nearest_neighbours_Å": {"Mo–O": 1.98, "Sb–O": 1.99, "Sr–O": 2.58}, "neighbours": {"Sr": "6 O at 2.58 Å [SrO₆ octahedron]", "Mo": "6 O at 1.98 Å [MoO₆ octahedron, angles 79 to 99°]", "Sb": "6 O at 1.99 Å [SbO₆ octahedron, angles 78 to 99°]", "O": "1 Mo at 1.98 Å, 1 Sb at 1.99 Å (Mo–O–Sb 102°) and 1 Sr at 2.58 Å"}, "shortest_distances_of_other_pairs_Å": {"Mo–Sb": 3.07}, "lowest_mixture_of_other_formulas": [{"formula": "SrSb2O6", "space_group": "P-31m", "share_of_atoms": 0.5, "formation_energy_eV_per_atom": -2.179, "structure_is_from": "the Materials Project"}, {"formula": "SrMoO4", "space_group": "I4_1/a", "share_of_atoms": 0.333, "formation_energy_eV_per_atom": -2.678, "structure_is_from": "the Materials Project"}, {"formula": "MoO2", "space_group": "P4_2/mnm", "share_of_atoms": 0.167, "formation_energy_eV_per_atom": -2.052, "structure_is_from": "the Materials Project"}], "energy_above_that_mixture_meV_per_atom": 89}, "notes_on_the_results": {"notes": ["Through its 6 O, Sr shares corners with 6 Mo and 6 Sb. Through its 6 O, Mo shares edges with 3 Sb, and corners with 6 Sr. Through its 6 O, Sb shares edges with 3 Mo, and corners with 6 Sr.", "Occupations of the d shells' natural orbitals, out of 1 for each spin, with U = 2.7 eV on Mo: Mo, majority 0.95, 0.40 × 2, 0.32 × 2 and minority 0.38 × 2, 0.29, 0.28, 0.19.", "The electrons with a U may settle in several states, and this is the lowest that a search found in this cell."]}, "run_times": {"relaxation_and_ground_state": ["The learned potential PET-MAD, first guess at the structure, which DFT may not use (18 atoms): 12 s on 4 vCPUs (AMD EPYC).", "r²SCAN+U single point, 9 runs: from 8 s (18 atoms, 48 k-points, light settings) to 23 s (36 atoms, 12 k-points, spin-polarised, light settings) on 4 vCPUs (AMD EPYC), summing to 2.4 min.", "r²SCAN+U single point, 7 runs (spin-polarised): from 12 s (36 atoms, 50 k-points, light settings) to 48 s (36 atoms, 96 k-points) on 16 vCPUs (AMD EPYC), summing to 2.2 min.", "r²SCAN+U search for the lowest filling of the orbitals, 2 runs (spin-polarised, light settings): 19 s (36 atoms, 4 k-points) and 58 s (18 atoms, 12 k-points) on 4 vCPUs (AMD EPYC).", "r²SCAN+U relaxation (18 atoms, 48 k-points, spin-polarised, 6 steps): 12 s on 16 vCPUs (AMD EPYC).", "r²SCAN+U single point with band energies, 3 runs (36 atoms, spin-polarised): from 17 s (12 k-points, bands at 13 k-points) to 62 s (96 k-points, bands at 54 k-points) on 16 vCPUs (AMD EPYC), summing to 2.1 min.", "r²SCAN+U+SOC single point with band energies (36 atoms, 12 k-points, bands at 13 k-points): 5.6 min on 16 vCPUs (AMD EPYC).", "Together these used 3.0 vCPU-hours."]}}